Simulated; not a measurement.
{"formula": "BiCoO3", "space_group": "P4mm", "property": "relaxed structure and formation energy", "method": {"name": "r²SCAN+U (U = 2.3 eV on Co)", "program": "dft", "known_error": "On oxides and halides with a U in our tests, it missed measured formation enthalpies by 0.03 eV per atom and volumes by 1% on average. Its competing phases and elements may have used any of our builds. Put on one zero, their energies agreed within 0.13 meV per atom in nine of ten, but about one magnetic run in fifty ended in another state."}, "notes": ["A learned potential took the relaxation's first steps, and DFT finished it. No distortion of lower symmetry was looked for, except any that an order of spins or orbitals brings, so the crystal may be unstable against one.", "The values with spin–orbit coupling rest on a further run, with no atom moved and the spins started along c. All the others leave it out. In our tests on four compounds of Pb, formation energies lay 0.12 eV per atom below measured enthalpies on average without the coupling, and 0.03 below with it.", "The hull is built from a list of measured and predicted phases of these elements, in the same method. Most of those were relaxed by a learned potential and then loosely by DFT, which in a few left the potential's cell as it was.", "The energies of the metals with a U, and of O₂, F₂ and Cl₂, each have a shift that is fitted to measured formation enthalpies.", "A label such as O1 counts that element's sites, in the structure's order.", "The formation energy is relative to rhombohedral Bi, Co's fitted energy and O₂'s fitted energy.", "Its gap is called direct or indirect in the zone of the magnetic cell, which is twice as large as the crystal's primitive cell and folds its bands.", "In our tests on oxides, the gap in r²SCAN with a U missed measured ones by 0.5 eV on average, and was about as often too wide as too narrow.", "With spin–orbit coupling a gap in r²SCAN+U is usually too narrow, so it needn't be nearer the real one than the gap without.", "r²SCAN+U can choose the wrong magnetic order, or give one to a crystal that really has none."], "caution": "Some of these results are doubtful; see the notes after them.", "structure": {"cell": {"a": 3.723, "c": 4.76}, "sites": [["Bi", "1a", 0, 0, 0], ["Co", "1b", 0.5, 0.5, 0.4265], ["O", "1b", 0.5, 0.5, 0.7932], ["O", "2c", 0.5, 0, 0.2711]], "relaxed_in": "r²SCAN+U (U = 2.3 eV on Co)", "before_relaxation": {"source": "a calculated one from the Alexandria database", "space_group": "P4mm", "cell": {"a": 3.763, "c": 4.908}, "sites": [["Bi", "1a", 0, 0, 0], ["Co", "1b", 0.5, 0.5, 0.4231], ["O", "1b", 0.5, 0.5, 0.7782], ["O", "2c", 0.5, 0, 0.2614]]}}, "values": {"formation_energy_eV_per_atom": -1.271, "energy_above_hull_meV_per_atom": 42, "band_gap_eV": 2.12, "gap_is_direct": false, "least_direct_gap_eV": 2.2, "density_g_per_cm3": 7.95, "volume_Å3_per_atom": 13.2, "magnetic_order": "antiferromagnetic", "kind_of_order_is_decided_in_this_method": true, "net_moment_μB_per_formula_unit": 0.0, "formation_energy_with_spin_orbit_eV_per_atom": -1.179, "band_gap_with_spin_orbit_eV": 1.86, "dimensions_of_bonding": 3, "is_polar": true, "nearest_neighbours_Å": {"Co–O": 1.75, "Bi–O": 2.27}, "neighbours": {"Bi": "8 O (4 at 2.27 and 4 at 2.81 Å)", "Co": "5 O (1 at 1.75 and 4 at 2.00 Å) [CoO₅ square pyramid]", "O1": "1 Co at 1.75 Å and 4 Bi at 2.81 Å", "O2": "2 Co at 2.00 Å (137° apart) and 2 Bi at 2.27 Å"}, "shortest_distances_of_other_pairs_Å": {"Bi–Co": 3.32, "Bi–Bi": 3.72, "Co–Co": 3.72}, "lowest_mixture_of_other_formulas": [{"formula": "Co3O4", "space_group": "Fd-3m", "share_of_atoms": 0.467, "formation_energy_eV_per_atom": -1.309, "structure_is_from": "the Materials Project"}, {"formula": "Bi4O7", "space_group": "P-1", "share_of_atoms": 0.367, "formation_energy_eV_per_atom": -1.291, "structure_is_from": "the Materials Project"}, {"formula": "Bi2O3", "space_group": "P2_1/c", "share_of_atoms": 0.167, "formation_energy_eV_per_atom": -1.373, "structure_is_from": "the Materials Project"}], "energy_above_that_mixture_meV_per_atom": 42}, "measured": ["Measured: band gap 1.7 eV (tetragonal perovskite, powder, soft X-ray emission and absorption)."], "notes_on_the_results": {"notes": ["Through its 8 O, Bi shares faces with 4 Bi, edges with 4 Co, and corners with 4 Bi and 4 Co. Through its 5 O, Co shares edges with 4 Bi, and corners with 4 Bi and 4 Co (Co–O–Co 137°).", "The strongest bonds, judged by their lengths, form layers, but the longer bonds between those, of which the shortest is Bi–O at 2.81 Å, add up to enough for the network to count as three-dimensional.", "Another structure of this formula, one built by analogy with a form of BiFeO₃, in space group Cc, lies 49 meV per atom above the crystal.", "Occupations of the d shells' natural orbitals, out of 1 for each spin, with U = 2.3 eV on Co: Co, majority 1.00, 0.99 × 4 and minority 0.99, 0.33, 0.26 × 2, 0.19.", "The electrons with a U may settle in several states, and this is the lowest that a search found in this cell."]}, "run_times": {"relaxation_and_ground_state": ["The learned potential PET-OMat, first guess at the structure, which DFT may not use (5 atoms): 10 s on 4 vCPUs (AMD EPYC).", "r²SCAN+U single point, 16 runs: from 5 s (10 atoms, 36 k-points, spin-polarised, light settings) to 14 s (20 atoms, 36 k-points, spin-polarised, light settings) on 4 vCPUs (AMD EPYC), summing to 2.2 min.", "r²SCAN+U search for the lowest filling of the orbitals, 2 runs (spin-polarised, light settings): 6 s (5 atoms, 32 k-points) and 6 s (10 atoms, 3×3×3 k-mesh) on 4 vCPUs (AMD EPYC).", "r²SCAN+U relaxation, 5 runs: from 8 s (5 atoms, 150 k-points, 2 steps) to 19 s (10 atoms, 72 k-points, spin-polarised, 8 steps) on 4 vCPUs (AMD EPYC), summing to 71 s.", "r²SCAN+U relaxation (10 atoms, 288 k-points, spin-polarised, 2 steps): 12 s on 16 vCPUs (AMD EPYC).", "r²SCAN+U single point with band energies (10 atoms, 288 k-points, bands at 54 k-points, spin-polarised): 9 s on 16 vCPUs (AMD EPYC).", "r²SCAN+U single point with band energies, 2 runs (10 atoms, spin-polarised): 13 s (48 k-points, bands at 11 k-points) and 19 s (288 k-points, bands at 6 k-points) on 4 vCPUs (AMD EPYC).", "r²SCAN+U+SOC single point with band energies (10 atoms, 48 k-points, bands at 11 k-points): 29 s on 4 vCPUs (AMD EPYC).", "r²SCAN+U+SOC single point with band energies (10 atoms, 48 k-points, with a search for the band edges over many further k-points): 13 s on 16 vCPUs (AMD EPYC).", "Together these used 28 vCPU-minutes."]}}